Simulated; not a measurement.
{"subject": "Segregation of Ti in place of Cu to the Σ5 (310)[001] symmetric tilt boundary of CuAl2 (θ phase)", "series": ["Guests in place of Cu at the Σ5 (310)[001] symmetric tilt boundary of CuAl2 (θ phase), in which the guest changes", "Ti in place of Cu at the grain boundaries of CuAl2 (θ phase), in which the boundary changes"], "method": "Plane-wave PAW r²SCAN, at a cutoff of 450 eV, with no spin–orbit coupling, zero-point energy or entropy. The periodic cell has 168 sites and one guest for every 0.91 nm² of the boundary, 9.6 Å from its images. Its size is fixed, and its second boundary, whose atoms are held, is 13.4 Å away. The learned potential PET-MAD proposed forms at the boundary from 24 starts. r²SCAN relaxed 5 of those forms, mostly the likeliest to be lowest. The perfect crystal, in a cell of 96 sites, was searched likewise. Throughout, the perfect crystal included, the guest replaces one Cu atom. It may prefer another sort of site, which isn't compared here. A guest beside a vacancy wasn't tried, and a large one may lie lower there. Relaxations ran to 0.015 eV/Å, looser than the program's default, on 4 k-points with a Gaussian smearing of 0.25 eV. Each energy is a single point on 23 k-points, at a smearing of 0.15 eV, with a search for lower electronic states, extrapolated to no smearing. In those the program solves a few k-points and interpolates to the rest, which isn't its default, and the search's trials take a coarser mesh. The other cells' meshes are about as dense. The other methods are such single points on r²SCAN's lowest structures, scaled to their own volume of CuAl2: PBEsol (360 eV, lengths × 1.0011) and RPBE (360 eV, lengths × 1.0199). Neighbours are an element's atoms up to 1.25 times as far as its nearest. A Bader charge is left out where the program warned that the basins are ill-defined. A segregation energy is a form's energy less that of the guest's lowest form in the perfect crystal, so a negative one means that the boundary binds it. Whether the guest would dissolve or precipitate isn't tested.", "known_errors": "In our tests on 6 cases in conducting compounds, twice the area moved the lowest segregation energy by 0.03 eV on average (3% of the mean size, and at most 0.05 eV), and the change in the work of separation by 0.02 eV on average (2% of the mean size, and at most 0.03 eV). Harder searches on other potentials found a form over 0.05 eV lower, in the bulk or at the boundary, in 1 of 20 random cases, and on the faces in 1 of 20. The wider cells were of NiAl, RuAl and TiN, the searches were in those, ZrN and TaN, and neither had a silicide or an antisite.", "lab_check": "Too few measurements could be compared to pass or fail our segregation energies in conducting compounds. Against the only one, a loosely measured free energy in NiAl, r²SCAN bound the guest too strongly, by 438% of the measured size.", "clean_boundary": {"method": "r²SCAN", "crystal": "θ phase", "sigma": 5, "disorientation_deg": 36.87, "energy_J_m2": 0.273, "excess_volume_A": 0.07, "work_of_separation_J_m2": 2.49, "roomiest_hole_radius_A": 1.96, "roomiest_hole_radius_in_the_bulk_A": 1.85, "repeat_in_coincidence_cells": 1, "found_by": "A search of 829 trials on interatomic potentials, ranked by the learned PET-MAD, varied the grains' slide, the boundary's number of atoms and its repeat, at the crystal's composition. r²SCAN relaxed the lowest candidates, and this is the lowest of those that ended soundly, or the simplest that ties with it."}, "doubts": ["Some of these results are doubtful; see the notes after them."], "in_the_perfect_crystal": [{"form": "in place of Cu", "r²SCAN": {"site_without_the_guest": {"neighbours": "2 Cu at a mean 2.40 Å and 8 Al at a mean 2.56 Å", "Voronoi_volume_A3": 12.1}, "guest_to_neighbours_A": {"Cu": [2.42, 2.42], "Al": [2.65, 2.65, 2.65, 2.65, 2.66, 2.66, 2.66, 2.66]}, "guest_Voronoi_volume_A3": 13.3, "largest_move_of_the_host_A": 0.11, "guest_Bader_charge_e": 0.63, "guest_Hirshfeld_moment_muB": 0.0}, "PBEsol": {"guest_Hirshfeld_moment_muB": 0.0}, "RPBE": {"guest_Hirshfeld_moment_muB": 0.0}}], "at_the_boundary": [{"form": "in place of Cu, 1.2 Å from the plane", "such_places_per_nm2": 8.78, "note": "The guest has moved to a site of the host's other element, or that element has taken its own, so this is more than one defect.", "r²SCAN": {"site_without_the_guest": {"neighbours": "2 Cu at a mean 2.40 Å and 8 Al at a mean 2.57 Å", "Voronoi_volume_A3": 12.3}, "guest_off_that_site_A": 3.18, "guest_to_neighbours_A": {"Al": [2.5, 2.56, 2.74, 2.76, 2.82, 2.83, 2.85, 2.85, 3.01, 3.09], "Cu": [3.03, 3.04, 3.09, 3.36, 3.42]}, "guest_Voronoi_volume_A3": 15.7, "largest_move_of_the_host_A": 1.93, "guest_Hirshfeld_moment_muB": 0.0, "segregation_energy_eV": -0.7}}, {"form": "in place of Cu, 1.6 Å from the plane", "such_places_per_nm2": 8.78, "r²SCAN": {"site_without_the_guest": {"neighbours": "2 Cu at a mean 2.40 Å and 8 Al at a mean 2.57 Å", "Voronoi_volume_A3": 12.3}, "guest_off_that_site_A": 0.69, "guest_to_neighbours_A": {"Cu": [2.55, 2.89], "Al": [2.66, 2.67, 2.71, 2.78, 2.79, 2.83, 2.9, 2.97, 2.97, 3.27]}, "guest_Voronoi_volume_A3": 16.1, "largest_move_of_the_host_A": 2.37, "guest_Bader_charge_e": 0.91, "guest_Hirshfeld_moment_muB": 0.0, "segregation_energy_eV": -0.47}, "PBEsol": {"guest_Hirshfeld_moment_muB": 0.0}, "RPBE": {"guest_Hirshfeld_moment_muB": 0.0}}, {"form": "in place of Cu, on the plane", "such_places_per_nm2": 4.39, "r²SCAN": {"site_without_the_guest": {"neighbours": "2 Cu at a mean 2.40 Å and 8 Al at a mean 2.57 Å", "Voronoi_volume_A3": 12.3}, "guest_off_that_site_A": 0.35, "guest_to_neighbours_A": {"Cu": [2.44, 2.45], "Al": [2.69, 2.69, 2.7, 2.71, 2.72, 2.72, 2.79, 2.79, 2.92]}, "guest_Voronoi_volume_A3": 14.3, "largest_move_of_the_host_A": 1.15, "guest_Bader_charge_e": 0.88, "guest_Hirshfeld_moment_muB": 0.0, "segregation_energy_eV": -0.24}}], "lowest_form": {"segregation_energy_eV": {"r²SCAN": -0.47, "PBEsol": -0.24, "RPBE": -0.34}, "agreement": "The methods agree on the sign. In r²SCAN, PBEsol and RPBE the boundary binds the guest. They span 0.23 eV, or 49% of the largest."}, "cohesion": {"method": "The cell is parted at a cut whose work is within 3% of the least that was found for the clean boundary, by 13 Å of vacuum, with a dipole correction, and relaxed. The change in the work of separation is the guest's energy on the faces less that in its lowest form at the boundary (Rice and Wang's measure), so a positive one strengthens it and a negative one embrittles it. This is ideal brittle parting, with no plasticity, and it matters only as far as the guest gathers there. r²SCAN relaxed 3 of the potential's forms on the faces.", "lab_check": "Too few measurements could be compared to pass or fail our changes to cohesion in conducting compounds. r²SCAN had the right sign for 0 of 2 guests that mechanical tests find to strengthen NiAl's boundaries, or for 2 of 2 with the guest left where the cut finds it. No other compound was checked.", "with_the_guest_in_its_lowest_form_on_or_just_under_either_face": {"form": "in place of Cu, 0.3 Å beyond the outermost plane of a face that ends in Al and Cu", "r²SCAN": {"site_without_the_guest": {"neighbours": "2 Cu at a mean 2.40 Å and 5 Al at a mean 2.50 Å"}, "guest_off_that_site_A": 0.55, "guest_to_neighbours_A": {"Cu": [2.47, 2.51], "Al": [2.73, 2.77, 2.79, 2.81, 2.9]}, "largest_move_of_the_host_A": 0.45, "guest_Bader_charge_e": 0.99, "guest_Hirshfeld_moment_muB": 1.13, "change_in_work_function_eV": -0.3}, "PBEsol": {"guest_Hirshfeld_moment_muB": 0.0}, "RPBE": {"guest_Hirshfeld_moment_muB": 0.7}, "at_this_coverage": {"r²SCAN": {"J_m2": -0.05, "percent_of_the_clean_work": -1.9}}}, "with_the_guest_left_where_that_cut_finds_it": "the same form"}, "structure": {"about": "The lowest form at the boundary, relaxed in r²SCAN, in Å, from the guest outwards. The boundary is normal to z.", "cell": [[9.599, 0.0, 0.0], [-2.4, 9.489, 0.0], [0.0, 0.0, 26.702]], "atoms": "Ti 0.00 0.00 0.00; Cu 1.07 -2.31 -0.01; Al 0.73 1.51 -2.06; Al 0.50 1.54 2.12; Al -2.00 -0.83 1.64; Al -1.85 2.08 0.04; Al 0.70 -1.51 -2.24; Al -1.57 -2.26 -0.66; Cu -2.87 -0.07 -0.39; Al 2.53 -0.50 1.33; Al 0.38 -1.88 2.26; Al -1.59 0.20 -2.51; Al 2.65 1.92 0.00; Cu -0.76 -0.07 3.61; Al 0.60 3.81 -0.65; Cu 1.65 -0.09 3.64; Al 3.10 0.21 -2.55; Al 3.30 -2.20 -0.80; Cu -0.75 3.60 1.71; Cu 4.30 -0.04 -0.32; Cu 1.66 3.71 1.63; Al -2.05 2.09 3.35; Al -1.94 -3.70 1.62; Al -1.73 3.35 -2.47; Cu -0.53 -3.94 -2.23; Cu -0.52 1.88 -4.18; Al 0.67 -0.32 -4.56; Al 0.47 -4.61 -0.01; Al -1.71 -2.24 -3.76; Al -4.00 -1.59 -2.01; Al 2.71 -3.62 1.50; Al -4.10 1.51 -1.91; Cu 1.87 -3.86 -2.11; Al -4.33 1.26 1.62; Cu -3.21 -0.13 3.59; Al 2.92 2.14 3.31; Cu 1.91 1.84 -4.19; Al -1.94 -2.32 3.96; Cu -3.18 3.53 1.66; Al 3.09 3.30 -2.41; Cu -2.92 -3.88 -2.14; Al 2.86 -2.32 3.82; Cu 4.03 -0.11 3.48; Cu -2.90 1.82 -4.12; Al 3.10 -2.26 -3.75; Al 0.48 1.55 5.14; Al 0.43 -4.32 3.27; Al 0.47 -1.67 5.25; Al 5.02 -1.68 1.65; Al 0.50 3.95 3.89; Al 0.69 4.07 -3.83; Al 0.69 -3.60 -4.42; Al -4.33 3.86 -0.63; Al -1.76 0.26 -5.75; Al -4.12 -0.41 -4.37; Al -1.96 0.16 5.84; Cu 4.30 -3.94 -2.20; Cu 4.30 1.84 -4.13; Cu -0.54 -2.00 -6.03; Al 2.89 0.16 5.82; Al 3.11 0.26 -5.77; Cu 1.87 -1.99 -6.01; Al 5.31 -4.09 0.13; Al 0.66 2.12 -6.40; Cu -0.73 -3.93 5.47; Cu -5.58 3.57 1.59; Al -4.34 1.50 5.13; Al -1.74 3.48 -5.70; Cu 1.68 -3.91 5.45; Al -1.92 3.35 5.74; Al -4.13 4.06 -3.86; Cu -2.94 -1.99 -5.99; Al -4.38 -1.63 5.21; Al -4.38 3.91 3.90; Al 2.88 3.36 5.72; Al 3.08 3.48 -5.70; Al 5.24 -4.10 3.13; Cu -3.14 -3.90 5.43; Al 0.63 -0.33 -7.54; Cu -0.70 1.80 7.35; Al -1.90 -2.28 7.01; Cu 4.26 -2.00 -5.98; Al 0.52 -0.42 7.62; Al -1.76 -4.23 -6.28; Cu 1.70 1.82 7.36; Cu 4.08 -3.89 5.41; Al -4.14 2.12 -6.36; Al 2.91 -2.27 7.01; Al 5.50 -3.63 -4.43; Al 3.05 -4.23 -6.27; Al 0.49 4.06 7.10; Cu -3.10 1.82 7.37; Al -1.79 1.48 -8.13; Al 0.65 -3.51 -7.67; Al 0.51 -3.65 7.70; Al -1.78 -1.71 -8.22; Cu 4.10 1.82 7.35; Al -4.17 -0.33 -7.52; Al -4.29 -0.43 7.62; Al 3.02 1.49 -8.13; Cu -0.57 3.74 -7.95; Al 3.03 -1.70 -8.22; Cu 1.84 3.76 -7.96; Al -1.88 0.24 8.97; Al -4.32 4.04 7.10; Cu -2.97 3.75 -7.95; Al 2.92 0.24 8.96; Cu -0.66 -1.99 9.24; Cu 1.73 -2.00 9.24; Al 0.62 2.13 -9.47; Al -1.87 3.44 8.93; Cu -0.63 -0.08 -9.75; Al 0.53 2.10 9.59; Cu 1.83 -0.08 -9.75; Cu -3.07 -2.01 9.24; Al 2.93 3.45 8.92; Al 5.29 -3.63 7.69; Al 5.45 -3.51 -7.66; Cu -2.97 -0.08 -9.75; Cu -5.37 3.74 -7.96; Cu 4.14 -1.99 9.24; Al 0.60 -2.27 -10.10; Al -1.79 -4.09 -9.50; Al -4.18 2.12 -9.47; Al -1.84 -4.24 9.51; Cu 4.17 -0.08 -9.75; Al -4.27 2.10 9.59; Al 3.01 -4.09 -9.50; Al 0.57 -0.33 10.75; Al 2.95 -4.23 9.50; Al -1.80 3.98 -10.23; Al -4.20 -2.27 -10.10; Al 3.00 3.98 -10.23; Al 0.55 -3.52 10.89; Al -4.23 -0.33 10.75; Al -1.82 1.48 11.35; Al -1.83 -1.71 11.45; Al 0.60 0.41 -11.74; Cu -0.64 3.74 11.18; Al 2.99 1.48 11.34; Cu 1.77 3.73 11.18; Al 2.97 -1.71 11.45; Al -1.80 -1.43 -11.74; Al -1.80 1.56 -11.74; Cu -3.03 3.73 11.18; Al 3.00 -1.43 -11.74; Al 3.00 1.56 -11.74; Al 0.60 3.48 -11.74; Cu -0.60 -3.77 -11.74; Cu 1.80 -3.77 -11.74; Al -4.20 0.41 -11.74; Al 5.35 -3.52 10.89; Cu -3.00 -3.77 -11.74; Al 0.58 2.12 12.69; Al -4.20 3.48 -11.74; Cu -5.44 3.74 11.18; Cu -0.63 -0.08 12.98; Cu 4.19 -3.77 -11.74; Cu 1.83 -0.08 12.98; Cu -2.97 -0.08 12.98; Al -1.81 -4.10 12.72; Al 0.60 -2.27 13.32; Al -4.22 2.12 12.69; Cu 4.17 -0.08 12.98; Al 2.99 -4.10 12.72; Al -1.80 3.98 -13.25; Al -4.20 -2.27 13.32; Al 3.00 3.98 -13.25"}, "notes_on_the_results": {"doubts": ["A form at the boundary that relaxed about 0.3 eV lower isn't counted, since in it the guest or a host's atom moved to the other element's site."]}, "run_times": ["relaxations with the learned potential PET-MAD, which propose the guest's sites, 3 runs (96 to 168 atoms): 52 to 239 s each on 16 vCPUs (AMD EPYC, Intel Xeon).", "r²SCAN relaxation, 17 runs (96 to 168 atoms): 84 to 2,993 s each on 8 vCPUs (AMD EPYC, Intel Xeon).", "r²SCAN single point, with a search for lower electronic states, in the DFT code (96 atoms): 375 s on 8 vCPUs (AMD EPYC).", "r²SCAN single point, with a search for lower electronic states, in the DFT code, 3 runs (96 to 168 atoms): 161 to 861 s each on 16 vCPUs (AMD EPYC, Intel Xeon).", "PBEsol stresses of the perfect crystal, for its lattice, in the DFT code (6 atoms): 51 s on 16 vCPUs (AMD EPYC).", "PBEsol single point, with a search for lower electronic states, in the DFT code, 2 runs (96 atoms): 158 to 250 s each on 8 vCPUs (AMD EPYC).", "RPBE stresses of the perfect crystal, for its lattice, in the DFT code (6 atoms): 49 s on 16 vCPUs (AMD EPYC).", "RPBE single point, with a search for lower electronic states, in the DFT code, 2 runs (96 atoms): 138 to 142 s each on 8 vCPUs (AMD EPYC).", "r²SCAN single point, with a search for lower electronic states, in the DFT code, 3 runs (168 atoms): 582 to 809 s each on 32 vCPUs (AMD EPYC 9755).", "PBEsol single point, with a search for lower electronic states, in the DFT code, 3 runs (168 atoms): 178 to 584 s each on 16 vCPUs (AMD EPYC, AMD EPYC 9R45, Intel Xeon).", "RPBE single point, with a search for lower electronic states, in the DFT code, 3 runs (168 atoms): 336 to 1,334 s each on 16 vCPUs (AMD EPYC, Intel Xeon, Intel Xeon 6975P-C).", "r²SCAN relaxation, 3 runs (168 atoms): 21 to 27 s each on one H100.", "r²SCAN single point, with a search for lower electronic states, in the DFT code (168 atoms): 44 s on one H100.", "PBEsol single point, with a search for lower electronic states, in the DFT code (168 atoms): 33 s on one H100.", "RPBE single point, with a search for lower electronic states, in the DFT code (168 atoms): 31 s on one H100."]}